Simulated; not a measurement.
{"formula": "La2Ag4ZnGa3", "space_group": "P-4m2", "property": "plasma frequency and Fermi velocity", "method": {"name": "r²SCAN", "program": "The DFT code and BoltzTraP2 26.3.1", "known_error": "In our tests on 28 metals, its plasma frequencies missed the measured ones by 13% in the median and were mostly too high, most of all in the magnets Fe and FeSn, at 1.7 and 2.6 times the measured."}, "notes": ["BoltzTraP2 interpolated the bands from 1560 irreducible k-points. The sums over the Fermi surface are at 300 K, without spin–orbit coupling. The plasma frequency is Drude's, unscreened. All electrons are taken to have one mean free path λ, which isn't calculated. Correlations that make electrons heavier are left out."], "values": {"plasma_frequency_eV": 4.23, "rms_fermi_velocity_1e5_m_per_s": 4.7, "resistivity_times_mean_free_path_1e-16_ohm_m2": 14.3, "lowest_plasma_frequency_eV": 3.54, "highest_plasma_frequency_eV": 4.54, "resistivity_times_mean_free_path_along_best_axis_1e-16_ohm_m2": 12.0, "resistivity_times_mean_free_path_along_worst_axis_1e-16_ohm_m2": 22.6}, "structure": {"cell": {"a": 4.479, "c": 10.518}, "sites": [["La", "2g", 0, 0.5, 0.2505], ["Ag", "1a", 0, 0, 0], ["Ag", "1b", 0.5, 0.5, 0], ["Ag", "2g", 0, 0.5, 0.6263], ["Zn", "1c", 0.5, 0.5, 0.5], ["Ga", "1d", 0, 0, 0.5], ["Ga", "2g", 0, 0.5, 0.8668]], "relaxed_in": "r²SCAN", "starting_structure": "a calculated one from the Alexandria database"}, "ground_state": {"method": "r²SCAN", "program": "dft", "energy_above_hull_meV_per_atom": 69, "magnetic_order": "none"}, "notes_on_the_results": {"notes": ["The plasma frequency is 4.54 eV in the ab plane and 3.54 along c, with a root mean square of 4.23. On their own k-mesh, these sums have 0.66 states per eV and atom at the Fermi level.", "The resistivity times λ is 12.0 × 10⁻¹⁶ Ω m² in the ab plane and 22.6 along c, with a harmonic mean of 14.3."]}, "run_times": {"this_property": ["r²SCAN single point with band energies (10 atoms, 216 k-points, bands at 50 k-points): 26 s on 4 vCPUs (AMD EPYC).", "r²SCAN single point with band energies, 9 runs (10 atoms, 216 k-points): from 10 s (bands at 105 k-points) to 36 s (bands at 780 k-points) on 16 vCPUs (AMD EPYC), summing to 4.2 min.", "BoltzTraP2, band interpolation and Boltzmann transport, 5 runs (10 atoms, 8 bands): from 5 s (50 irreducible k-points) to 19 s (1,560 irreducible k-points) on 4 vCPUs (AMD EPYC), summing to 44 s.", "Together these used 72 vCPU-minutes."]}}